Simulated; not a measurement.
{"formula": "Sr2MgSbAs", "space_group": "Cmc2_1", "property": "lattice thermal conductivity", "of": {"temperature_K": 300}, "method": {"name": "the phonons' Boltzmann equation with three-phonon, four-phonon and isotope scattering, and wave-like tunnelling between branches, on forces from r²SCAN+rVV10", "program": "The DFT code, phono3py 4.13 and FourPhonon 1.3, with our own scripts for the force constants", "known_error": "In our test of r²SCAN near 300 K on 44 crystals that are bonded in three dimensions, it lay typically 13% above single crystals' measured values and 50% above polycrystals', and one in ten was off by a factor of 2."}, "notes": ["The crystal is taken as perfectly ordered, and any mixing of its elements on one kind of site, as in a solid solution, would usually lower the conductivity, and greatly if their masses differ widely.", "The conductivity is a mean over directions, for the perfect lattice as it is at 0 K, whether or not that survives to this temperature.", "The force constants were fitted to the forces in 142 randomly displaced supercells, with Born charges found by perturbation theory with r²SCAN.", "The strongest bonds set the cubic forces' share, which says little of a loosely held atom.", "The carriers' medians are weighted by the heat that each mode carries, and that of the free path needn't be the product of the other two. These medians follow whichever modes still carry the heat, so more scattering can raise them.", "Branches are counted from the lowest at each wavevector.", "The phonons' mesh has 810 wavevectors, and a listed mode's share of the heat is that of all its equivalent wavevectors together. The modes nearest Γ also stand for the longer waves that the mesh misses, so their shares, and those of the lowest frequencies, depend on the mesh.", "Tunnelling between branches is in the conductivity, and is left out of the shares of the heat and of the medians.", "An element's sites are numbered in the order in which the structure lists them.", "Wavevectors q are in the reciprocal axes of the conventional cell. After ≡ comes the shortest equivalent one.", "The values leave out spin–orbit coupling.", "The remaining notes are on the crystal's structure and ground state.", "The gap in r²SCAN+rVV10 is typically 20 to 30% too narrow, by our tests."], "values": {"conductivity_W_per_m_K": 2.8, "conductivity_by_axis_W_per_m_K": {"a": 3.7, "b": 2.0, "c": 2.7}, "isotopically_pure_conductivity_W_per_m_K": 2.8, "conductivity_in_100_nm_grains_W_per_m_K": 1.9, "conductivity_by_axis_within_one_100_nm_grain_W_per_m_K": {"a": 2.7, "b": 1.2, "c": 1.9}, "frequency_below_which_heat_is_carried_in_100_nm_grains_cm-1": {"50%": 56, "90%": 115}, "percent_of_heat_by_the_lowest_three_branches_in_100_nm_grains": 59, "lattice_thermal_diffusivity_mm2_per_s": 2.2, "isochoric_heat_capacity_MJ_per_m3_K": 1.27, "heat_carriers": {"median_free_path_nm": 28, "median_speed_km_per_s": 1.9, "median_lifetime_ps": 13, "percent_of_heat_capacity_that_carries_half_the_heat": 1.5}, "frequency_below_which_heat_is_carried_cm-1": {"50%": 42, "90%": 101}, "percent_of_heat_by_frequency_cm-1": {"0 to 20": 15, "20 to 40": 31, "40 to 60": 20, "60 to 80": 14, "80 to 100": 10, "100 to 120": 4, "120 to 140": 4, "over 140": 3}, "percent_of_heat_by_branch": {"1": 23, "2": 21, "3": 25, "4": 5, "5": 4, "6": 4, "7 to 30": 18}, "modes_that_carry_the_most_heat": [{"branch": 3, "at": "q = (1/15, 0, 0)", "equivalent_wavevectors": 2, "frequency_cm-1": 22, "speed_km_per_s": 4.3, "lifetime_ps": 84, "percent_of_heat": 3.1}, {"branch": 3, "at": "q = (0, 0, 1/9)", "equivalent_wavevectors": 2, "frequency_cm-1": 18, "speed_km_per_s": 3.7, "lifetime_ps": 110, "percent_of_heat": 2.9}, {"branch": 1, "at": "q = (1/15, 0, 1/9)", "equivalent_wavevectors": 4, "frequency_cm-1": 15, "speed_km_per_s": 2.2, "lifetime_ps": 130, "percent_of_heat": 2.2}, {"branch": 2, "at": "q = (1/15, 1/3, 1/9)", "equivalent_wavevectors": 8, "frequency_cm-1": 22, "speed_km_per_s": 2.3, "lifetime_ps": 54, "percent_of_heat": 2.1}, {"branch": 3, "at": "q = (1/15, 0, 1/9)", "equivalent_wavevectors": 4, "frequency_cm-1": 30, "speed_km_per_s": 4.4, "lifetime_ps": 30, "percent_of_heat": 2.0}, {"branch": 3, "at": "q = (0, 1/3, 1/9)", "equivalent_wavevectors": 4, "frequency_cm-1": 30, "speed_km_per_s": 3.5, "lifetime_ps": 38, "percent_of_heat": 2.0}, {"branch": 3, "at": "q = (0, 1/3, 0)", "equivalent_wavevectors": 2, "frequency_cm-1": 25, "speed_km_per_s": 3.8, "lifetime_ps": 49, "percent_of_heat": 2.0}, {"branch": 2, "at": "q = (1/15, 1/3, 0)", "equivalent_wavevectors": 4, "frequency_cm-1": 20, "speed_km_per_s": 2.3, "lifetime_ps": 67, "percent_of_heat": 1.6}], "heat_capacity_weighted_anharmonic_linewidth_percent_of_frequency": 1.2, "cubic_forces_at_classical_thermal_displacements_percent_of_harmonic": 18, "four_phonon_percent_of_heat_carrying_phonons_scattering": 5, "tunnelling_percent_of_conductivity": 3}, "structure": {"cell": {"a": 4.555, "b": 17.025, "c": 8.041}, "sites": [["Sr", "4a", 0, 0.0393, 0], ["Sr", "4a", 0, 0.2129, 0.3603], ["Mg", "4a", 0, 0.403, 0.1572], ["Sb", "4a", 0, 0.4332, 0.7966], ["As", "4a", 0, 0.1697, 0.7377]], "relaxed_in": "r²SCAN+rVV10", "starting_structure": "a calculated one from the Open Quantum Materials Database"}, "ground_state": {"method": "r²SCAN+rVV10", "program": "dft", "energy_above_hull_meV_per_atom": 5, "magnetic_order": "none"}, "notes_on_the_results": {"notes": ["The conductivity would be 6% higher without four-phonon scattering, and 1% lower in the relaxation-time approximation.", "Our own correction for the longest sound waves, which phono3py's mesh samples poorly, gives 11% of the conductivity.", "The grains' walls are taken to scatter every phonon. The conductivity in grains includes 0.09 W/(m K) of tunnelling, which was calculated again with the walls' scattering added to the modes' widths. The values by axis within one grain include tunnelling.", "Tunnelling isn't calculated again for the mean values without four-phonon scattering and with one isotope of each element, but is held at 0.09 W/(m K).", "By the fitted force constants, the lowest optical mode at Γ is 56 cm⁻¹, moving the atoms mostly along b, with 42% of its kinetic energy on Sr (26% on Sr2 and 16% on Sr1), 41% on Sb and 15% on As; and the lowest mode of the waves that double the cell, at the zone-boundary point q = (1, 0, 0) ≡ (0, 1, 0), is 34 cm⁻¹, moving the atoms mostly along c, with 46% of its kinetic energy on Sb and 38% on Sr (30% on Sr1). Under 40 cm⁻¹ the fit can be off by tens of cm⁻¹, and can hide a weak instability. A mode can be low because its atoms are heavy, so these shares needn't show which atom is held most loosely.", "A separate calculation of its harmonic spectrum, by frozen waves, found no imaginary mode at its own wavevectors."]}, "run_times": {"this_property": ["Drawing of randomly displaced supercells: 2 s on 4 vCPUs (AMD EPYC).", "r²SCAN+rVV10 single point, 146 runs: from 8 s (40 atoms, 4 k-points) to 25 s (50 atoms, 2×2×2 k-mesh) on 16 vCPUs (AMD EPYC), summing to 33 min.", "r²SCAN DFPT permittivity and Born charges with their ground state (10 atoms, 80 k-points, further k-points of its own for the field's response): 62 s on 16 vCPUs (AMD EPYC).", "phono3py and FourPhonon, phonon Boltzmann transport with three-phonon scattering and randomly sampled four-phonon processes, after a fit of force constants to given forces (10 atoms, 810 three-phonon q-points): 3.0 min on 16 vCPUs (AMD EPYC).", "Together these used 9.9 vCPU-hours."]}}